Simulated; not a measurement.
{"formula": "ScW4O12", "space_group": "C2/m", "property": "plasma frequency and Fermi velocity", "method": {"name": "r²SCAN+U (U = 3 eV on W)", "program": "The DFT code and BoltzTraP2 26.3.1", "known_error": "In our tests on 28 metals, its plasma frequencies missed the measured ones by 13% in the median and were mostly too high, most of all in the magnets Fe and FeSn, at 1.7 and 2.6 times the measured."}, "notes": ["BoltzTraP2 interpolated the bands from 144 irreducible k-points. The sums over the Fermi surface are at 300 K, without spin–orbit coupling. The plasma frequency is Drude's, unscreened. All electrons are taken to have one mean free path λ, which isn't calculated. Correlations that make electrons heavier are left out.", "These figures depend on the U, and this method can leave a real Mott insulator metallic.", "These are the figures of the magnetic order that is given, and can change much with that order.", "The remaining notes are on the crystal's structure and ground state.", "The magnetic orders were compared without spin–orbit coupling, which is strong on W, and can change which is lowest.", "r²SCAN+U can choose the wrong magnetic order, or give one to a crystal that really has none.", "A U can give moments to a compound with one d electron that really has none, as it does the metal SrVO₃, and VO₂, whose ions really pair."], "caution": "The crystal's structure or ground state is in some doubt; see the notes after the results.", "structure": {"cell": {"a": 10.515, "b": 7.628, "c": 7.315, "beta": 133.89}, "sites": [["Sc", "2a", 0, 0, 0], ["W", "4e", 0.25, 0.25, 0], ["W", "4f", 0.25, 0.25, 0.5], ["O", "4i", 0.2211, 0, 0.4046], ["O", "4i", 0.2367, 0, 0.045], ["O", "8j", 0.0059, 0.2532, 0.8188], ["O", "8j", 0.1985, 0.2057, 0.6981]], "relaxed_in": "r²SCAN+U (U = 3 eV on W)", "starting_structure": "a calculated one from the Alexandria database"}, "values": {"plasma_frequency_eV": 2.92, "rms_fermi_velocity_1e5_m_per_s": 6.43, "resistivity_times_mean_free_path_1e-16_ohm_m2": 37.5, "lowest_plasma_frequency_eV": 2.03, "highest_plasma_frequency_eV": 3.91, "resistivity_times_mean_free_path_along_best_axis_1e-16_ohm_m2": 21.9, "resistivity_times_mean_free_path_along_worst_axis_1e-16_ohm_m2": 81.0}, "ground_state": {"method": "r²SCAN+U", "program": "dft", "energy_above_hull_meV_per_atom": 81, "magnetic_order": "antiferromagnetic"}, "notes_on_the_results": {"notes": ["The plasma frequency is 3.91 eV along c, 2.47 along b and 2.03 normal to the bc plane, with a root mean square of 2.92. On their own k-mesh, these sums have 0.098 states per eV and atom at the Fermi level.", "The resistivity times λ is 21.9 × 10⁻¹⁶ Ω m² along c, 45.3 along b and 81.0 normal to the bc plane, with a harmonic mean of 37.5.", "The remaining notes are on the crystal's structure and ground state.", "Against the structure on which the magnetic orders were first compared, the lowest one's relaxation shifts atoms by up to 0.09 Å.", "The crystal comes out as a metal with its U, which suits insulators: a U favours moments, and an order of charges or orbitals that would open a gap can be missed."]}, "run_times": {"this_property": ["r²SCAN+U single point with band energies, 3 runs (34 atoms, 224 k-points, spin-polarised): from 2.1 min (bands at 63 k-points) to 5.5 min (bands at 320 k-points) on 16 vCPUs (Intel Xeon), summing to 12 min.", "BoltzTraP2, band interpolation and Boltzmann transport, 2 runs (34 atoms): 4 s (10 bands, 63 irreducible k-points) and 5 s (12 bands, 144 irreducible k-points) on 4 vCPUs (Intel Xeon).", "Together these used 3.2 vCPU-hours."]}}